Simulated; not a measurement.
{"formula": "Li2TaNbO6", "space_group": "R3", "property": "point defect", "of": {"defect": "O vacancy", "site": ["O", "9b", 0.0456, 0.3437, 0.7814]}, "method": {"name": "r²SCAN supercell at one k-point, searched from several starting structures in PBEsol, corrected for its size, and set against HSE06's band edges, with the energies of the states that are stable or nearly so from a larger supercell of 190 atoms", "program": "VASP 6.6.1, with our DFT code for the band edges and the permittivity, and pydefect 0.10.1 for the correction", "known_error": "Seven anion vacancies' levels were 0.6 eV from measured ones on average; formation energies were 0.5 eV off for Schottky and Frenkel pairs, nearly all in halides, and a like calculation of neutral oxygen vacancies was 0.8 eV off; those tests had no larger supercell."}, "notes": ["The remaining notes are on the crystal's structure and ground state.", "In a wide-gap oxide of Ti, V, Nb, Ta, Mo or W, the gap in r²SCAN is typically 0 to 15% below the measured edge of absorption, by our tests."], "caution": "Some of these results are doubtful; see the notes after them.", "structure": {"cell": {"a": 5.136, "c": 13.84}, "sites": [["Li", "3a", 0, 0, 0], ["Li", "3a", 0, 0, 0.4965], ["Ta", "3a", 0, 0, 0.7152], ["Nb", "3a", 0, 0, 0.2159], ["O", "9b", 0.0456, 0.3437, 0.7814], ["O", "9b", 0.0466, 0.7029, 0.2817]], "relaxed_in": "r²SCAN", "starting_structure": "an ordered model of a disordered alloy, made by putting other elements into a structure from the Materials Project or the Crystallography Open Database and relaxing it with the learned potential PET-OMat"}, "values": {"host_band_gap_eV": 5.1, "stable_charges": [2, 1, 0], "further_charges_may_be_stable": true, "transition_levels": [{"charges": "+2/+1", "above_valence_band_eV": 4.17, "below_conduction_band_eV": 0.93}, {"charges": "+1/0", "above_valence_band_eV": 4.39, "below_conduction_band_eV": 0.71}], "formation_energy_with_fermi_level_at_valence_band_top_eV": {"+2": -5.48, "+1": -1.3, "0": 3.09}, "formation_energy_with_fermi_level_in_mid_gap_eV": -0.38, "growth_for_these_energies": {"favours_the_defect": "most", "chemical_potentials_from_elements_at_0_K_eV": {"O": -3.55}, "in_equilibrium_with": ["solid LiTaO₃ from the Materials Project", "solid LiNbO₂ from the Materials Project"]}, "opposite_growth": {"chemical_potentials_from_elements_at_0_K_eV": {"O": -1.1}, "in_equilibrium_with": ["O₂ gas at 1000 K and 1 bar"], "adds_to_formation_energy_eV": 2.45}, "unpaired_electrons": {"+2": 0, "+1": 1, "0": 0}, "capture_of_a_carrier": {"charge_before": 1, "captures": "hole", "zero_phonon_line_eV": 4.17, "relaxation_energy_eV": 0.94, "mean_phonon_energy_meV": 62, "huang_rhys_factor": 15.1, "classical_barrier_to_nonradiative_capture_eV": 2.8, "emission_peak_if_radiative_eV": 3.24, "emission_width_at_300_K_eV": 0.62}}, "ground_state": {"method": "r²SCAN", "program": "our DFT code", "energy_above_hull_meV_per_atom": 2, "magnetic_order": "none"}, "notes_on_the_results": {"notes": ["Charges from +2 to 0 were calculated, in a supercell of 80 atoms whose images lie 10.3 Å apart. There, at one mean-value k-point, away from Γ, VASP relaxed twelve defect structures with PBEsol, and then, with r²SCAN, the best at each charge that the defect held. A relaxation stops, often at its first step in the second functional, once it is predicted to gain under 4 meV more in the first or 8 meV in the second, and that gain is counted. One that runs out of steps may have up to 50 meV left. The size correction (after Kumagai and Oba) uses a static permittivity of 29 to 41 by axis. Each of two sites of O had its own search through the charges. The numbers here are for the site O1, on which the defect costs least in r²SCAN, to within 0.1 eV, in mid-gap.", "Aligned by the mean electrostatic potential, HSE06's valence-band top lies 0.72 eV below r²SCAN's, and its conduction-band bottom 0.34 eV above r²SCAN's, whose gap is 4.03 eV with the supercell's settings. These values leave out spin–orbit coupling, which narrows the ground state's gap by 0.07 eV. Unless it is said below, a deep level stays put while those edges move, so its depth changes by that edge's shift.", "With r²SCAN, VASP also relaxed the states that are stable or nearly so in a larger supercell, of 190 atoms whose images lie 13.7 Å apart, and corrected them likewise. That changed their energies by −0.09 eV at +2, −0.02 eV at +1 and +0.04 eV at 0. The results include those changes, while the structures, the relaxation that follows a capture and any other state's energy are the first cell's. Counting from the valence-band top, the first cell alone gave (+2/+1) at 4.10 eV; (+1/0) at 4.34 eV.", "At a charge of +2, its nearest Ta (at first 1.90 Å away) moves about 0.45 Å outwards, its 2 nearest Li (at first 2.03 to 2.24 Å away) move about 0.25 Å outwards, and its nearest Nb (at first 2.11 Å away) moves about 0.2 Å outwards. At a charge of +1, with one unpaired electron and 66% of the atoms' spin on one Ta and two Nb, its nearest Ta (at first 1.90 Å away) moves about 0.25 Å outwards, its 2 nearest Li (at first 2.03 to 2.24 Å away) move about 0.2 Å outwards, and its nearest Nb (at first 2.11 Å away) moves about 0.1 Å outwards. At a charge of 0, its nearest Ta (at first 1.90 Å away) moves about 0.15 Å outwards, its 2 nearest Li (at first 2.03 to 2.24 Å away) move about 0.1 Å outwards, and its nearest Nb (at first 2.11 Å away) moves by under 0.05 Å on average.", "These energies put the crystal 2 meV per atom above its competing phases of other formulas, which is within the functional's error, so it is taken as level with them, which narrows the chemical potentials' range or fixes them.", "At a charge of +1 the defect can capture a hole from the valence-band top, which frees 4.17 eV. The atoms then move, by 3.0 amu^½ Å in mass-weighted distance, and give 0.94 eV to phonons, so the emission peaks at 3.24 eV. Of that relaxation, 0.36 eV is the correction for the cell's size, mostly for the ions' polarisation beyond it. The motion and its forces are only those within the cell. By the forces that set off that motion, the phonons' mean energy is 62 meV, and so the Huang–Rhys factor is 15. That makes the band 0.57 eV wide at half its height in the cold, and 0.62 eV at 300 K. The two states' parabolas cross 2.8 eV up, which is the classical barrier to capture without light. Any error in HSE06's gap passes into these energies. Stiff modes rule the phonons' mean energy, so the Huang–Rhys factor is a lower bound. The hole is taken from its band's edge, though by this method it first traps itself in this crystal, by 0.75 eV, which would lower the zero-phonon line by as much. In our tests in GaN, this method's emission peaks were 0.15 to 0.9 eV too low.", "No run was made at a negative charge, since the search stops where PBEsol shows no level of the defect's own for more electrons, so such a state isn't ruled out.", "The levels on the other site are only for information, and are from r²SCAN's energies in the first supercell, counted from HSE06's valence-band top. On O2 it costs 0.01 eV less in mid-gap, and has (+2/+1) at 4.02 eV; (+1/0) at 4.36 eV.", "O₂ is taken as no richer than at 1000 K and 1 bar, and all else is at 0 K. With the Fermi level less than 2.74 eV above the valence-band top its energy is below zero, so it would form until it had pushed the Fermi level back.", "The charge +1 is stable by only 0.11 eV, which is within this method's error, so it may not be stable at all. An element's sites are numbered in the order in which the structure lists them. In such a compound of Nb and Ta, HSE06's gap may be too wide as well as too narrow, and the levels' depths err with it. The edges' error also passes into the formation energies of charged states, and of those with a shallow or localised carrier."]}, "run_times": {"this_property": ["Our DFT code, r²SCAN single point (10 atoms, 98 k-points): 5 s on 4 vCPUs (AMD EPYC).", "Our DFT code, HSE06 single point with band energies (10 atoms, 4×4×4 k-mesh, bands at 6 k-points): 18 s on 16 vCPUs (AMD EPYC).", "Our DFT code, r²SCAN single point with band energies (10 atoms, 6×6×6 k-mesh, bands at 4 k-points): 12 s on 4 vCPUs (Intel Xeon Platinum 8488C).", "Our DFT code, r²SCAN DFPT Γ-point phonons, permittivity and Born charges with their ground state (10 atoms, 98 k-points, further k-points of its own for the field's response): 14 s on 16 vCPUs (AMD EPYC).", "pydefect, finite-size charge corrections, 16 runs: 2 to 3 s each on 4 vCPUs, summing to 33 s.", "Its runs, timed or not, include those on the perfect crystal, and any on an element, but not those behind its hull of competing phases."]}}